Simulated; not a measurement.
{"formula": "CuMg2InS4", "space_group": "I-42m", "property": "doping limits", "method": {"name": "r²SCAN supercells of the charged native defects, at one k-point, corrected for their size, and set against HSE06's band edges", "program": "VASP 6.6.1, with our DFT code for the band edges and the permittivity, and pydefect 0.10.1 for the correction", "known_error": "Where two crystals' limits differed by 0.75 eV or more, the one with the lower value had reached the higher measured carrier density in 26 of 26 p-type pairs, mostly against three oxides, and 36 of 47 n-type ones, and in wide gaps the limits can be too hopeful by 0.7 eV or more."}, "notes": ["The limits are from vacancies of Cu, Mg, In and S; interstitial Cu, Mg, In and S; the antisites S on Cu, S on Mg, S on In, Cu on S, Mg on S, Mg on Cu, In on S, In on Cu, In on Mg, Cu on Mg, Cu on In and Mg on In. Net charges are in brackets, with any spin. With its electrons paired, each is taken at its usual charges, or, if it has none, at growing charges of both signs, up to one that is too great for it, and beyond 4 only as far as its ions' full charges lead. Unpaired electrons are tried where one of those states has a level for them. A listed state needn't be the defect's stable one anywhere in the gap, and at a high charge may include carriers that the host traps beside it. The supercell has 48 atoms, and its images lie 10.5 Å apart. There, at one mean-value k-point, away from Γ, VASP relaxed 84 defect structures with PBEsol, and then, with r²SCAN, each defect's best at each charge that it held. A relaxation stops, often at its first step in the second functional, once it is predicted to gain under 4 meV more in the first or 8 meV in the second, and that gain is counted. One that runs out of steps may have up to 50 meV left. The size correction (after Kumagai and Oba) uses a static permittivity of 7.9 to 8.0 by axis.", "A limit is the Fermi level at which the first of these native defects costs nothing, and says nothing of whether a dopant dissolves or is shallow.", "The remaining notes are on the crystal's structure and ground state.", "r²SCAN puts Cu's and Ag's filled d levels too high, so such a compound's gap is typically 0.6 to 1.1 eV too narrow, and can close."], "structure": {"cell": {"a": 5.609, "c": 11.159}, "sites": [["Cu", "2a", 0, 0, 0], ["Mg", "4d", 0, 0.5, 0.25], ["In", "2b", 0, 0, 0.5], ["S", "8i", 0.2385, 0.2385, 0.1223]], "relaxed_in": "r²SCAN", "starting_structure": "a calculated one, made by putting other elements into a structure from the Materials Project or the Crystallography Open Database and relaxing it with the learned potential PET-OMat"}, "values": {"host_band_gap_eV": 2.4, "p_type_limit_above_valence_band_eV": 0.8, "n_type_limit_below_conduction_band_eV": 0.38, "growth_for_these_limits": "the best for each doping"}, "ground_state": {"method": "r²SCAN", "program": "our DFT code", "energy_above_hull_meV_per_atom": 28, "magnetic_order": "none"}, "notes_on_the_results": {"notes": ["Aligned by the mean electrostatic potential, HSE06's valence-band top lies 0.77 eV below r²SCAN's, and its conduction-band bottom 0.09 eV above r²SCAN's, whose gap is 1.54 eV with the supercell's settings. HSE06 can make a gap this wide too narrow, and both limits too hopeful. In our tests the limits were up to 0.7 eV too hopeful in main-group oxides and nitrides, and the gaps fell shortest in salts, while those of titanates and a tantalate were about right. The chemical potentials are bounded by the crystal's competing phases, calculated in our DFT code with r²SCAN at 0 K. Any lower form of its own formula is ignored. These energies put the crystal 28 meV per atom above its competing phases of other formulas, which is within the functional's error, so it is taken as level with them, which narrows the chemical potentials' range or fixes them.", "p-type limit: 0.80 eV, counted from the valence-band top into the gap. With the Fermi level there, In on Mg (+) costs nothing. This is with chemical potentials, counted from the elements at 0 K, of −0.51 eV for Cu, −3.22 eV for Mg, −1.78 eV for In and −0.14 eV for S, in equilibrium with solid MgS from the Materials Project, solid CuInS₂ from the Materials Project, solid Cu₂InS₃ from Alexandria and solid MgIn₂S₄ from the Materials Project. The limit depends on how stable solid Cu₂InS₃ really is, for which only a predicted structure was used.", "In that growth, with the Fermi level at the valence-band top, the formation energies, in the order in which the donors would pin it, are −0.80 eV for In on Mg (+), −0.71 eV for Mg on Cu (+), −0.66 eV for In on Cu (2+), 0.41 eV for interstitial Cu (+), 0.97 eV for interstitial Mg (2+), 2.36 eV for interstitial In (3+), 1.69 eV for the S vacancy (2+), 1.89 eV for S on Mg (2+), 2.96 eV for Cu on S (3+), 4.09 eV for Mg on S (4+), 1.05 eV for In on Cu (+, spin 1/2), 3.41 eV for In on S (3+), 4.09 eV for Mg on S (3+, spin 1/2), 3.03 eV for interstitial In (2+, spin 1/2), 1.64 eV for S on Mg (+, spin 1/2), 1.73 eV for S on Cu (+), 3.71 eV for In on S (2+, spin 1/2), 4.00 eV for Cu on S (2+, spin 1/2), 4.08 eV for Mg on S (2+), 2.07 eV for S on In (+), 2.65 eV for interstitial Mg (+, spin 1/2), 3.20 eV for Cu on S (+), 3.30 eV for the S vacancy (+, spin 1/2), 3.48 eV for interstitial In (+) and 4.59 eV for In on S (+). Where a defect costs more at a greater charge, by these energies it never takes that charge with the Fermi level in the gap. In on Mg (+) has 4 S at 2.47 Å, where Mg had 4 S at 2.44 Å.", "n-type limit: 0.38 eV, counted from the conduction-band bottom into the gap. With the Fermi level there, Cu on Mg (−) costs nothing. This is with chemical potentials, counted from the elements at 0 K, of 0.00 eV for Cu, −2.20 eV for Mg, −0.25 eV for In and −1.16 eV for S, in equilibrium with elemental Cu, solid MgS from the Materials Project, solid CuInS₂ from the Materials Project and solid MgIn₂S₄ from the Materials Project.", "In that growth, with the Fermi level at the conduction-band bottom, the formation energies, in the order in which the acceptors would pin it, are −0.38 eV for Cu on Mg (−), −0.24 eV for Mg on In (−), −0.23 eV for the Cu vacancy (−), 0.25 eV for the Mg vacancy (2−), 0.40 eV for Cu on In (2−), 2.03 eV for the In vacancy (3−), 0.79 eV for Cu on In (−, spin 1/2), 1.85 eV for the S vacancy (2−), 3.04 eV for the S vacancy (3−, spin 1/2), 2.17 eV for the In vacancy (2−, spin 1/2), 1.14 eV for the Mg vacancy (−, spin 1/2), 2.48 eV for interstitial S (2−), 3.75 eV for Cu on S (3−), 5.04 eV for Cu on S (4−, spin 1/2), 2.52 eV for S on Mg (2−), 1.42 eV for In on Mg (−), 4.13 eV for In on S (2−, spin 1/2), 2.81 eV for interstitial S (−, spin 1/2), 3.23 eV for S on Mg (−, spin 1/2), 3.45 eV for Cu on S (−) and 3.78 eV for In on S (−). Where a defect costs more at a greater charge, by these energies it never takes that charge with the Fermi level in the gap. For Mg on S (2−) and Mg on S (4−) there is only a rough estimate from PBEsol, by which each would pin the Fermi level later. Cu on Mg (−) has 4 S at 2.33 Å, where Mg had 4 S at 2.44 Å.", "S on Cu (3+), S on Cu (2+), S on Mg (4+), S on Mg (3+), S on In (3+), S on In (2+), Mg on S (5+), In on S (5+) and In on S (4+) are left out, since each doesn't hold that charge here, and takes electrons from the valence band or from distant atoms. S on Mg (4−), Cu on S (2−) and In on S (3−) are left out, since each doesn't hold that charge here, and gives electrons to the conduction band or to distant atoms. Whether a defect holds a charge was tested only in PBEsol or r²SCAN, so a state that is left out might be held with the Fermi level between r²SCAN's band edge and HSE06's. A hole or an electron in a wide orbital that is made of a band's own states is taken to move with that band's edge from r²SCAN to HSE06. The formation energies above include that change, which is 0.77 eV for Cu on S (2+, spin 1/2) and 0.09 eV for the S vacancy (3−, spin 1/2)."]}, "run_times": {"this_property": ["Our DFT code, r²SCAN single point (8 atoms, 75 k-points): 8 s on 4 vCPUs (AMD EPYC).", "Our DFT code, HSE06 single point (8 atoms, 75 k-points): 22 s on 16 vCPUs (AMD EPYC).", "Our DFT code, r²SCAN single point with band energies (8 atoms, 5×5×5 k-mesh, bands at 4 k-points): 8 s on 4 vCPUs (AMD EPYC).", "Our DFT code, r²SCAN DFPT Γ-point phonons, permittivity and Born charges with their ground state (8 atoms, 5×5×5 k-mesh, further k-points of its own for the field's response): 29 s on 16 vCPUs (AMD EPYC).", "pydefect, finite-size charge corrections, 130 runs: 2 to 3 s each on 4 vCPUs, summing to 5.1 min.", "Its runs, timed or not, include those on the perfect crystal, and any on an element, but not those behind its hull of competing phases."]}}